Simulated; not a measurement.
{"formula": "La2RhP", "space_group": "Amm2", "property": "relaxed structure and formation energy", "method": {"name": "r²SCAN", "program": "dft", "known_error": "On compounds other than oxides and halides in our tests, it missed measured formation enthalpies by 0.06 eV per atom and volumes by 1.6% on average. Its competing phases and elements may have used any of our builds. Put on one zero, their energies agreed within 0.13 meV per atom in nine of ten, but about one magnetic run in fifty ended in another state."}, "notes": ["A learned potential took the relaxation's first steps, and DFT finished it. No distortion of lower symmetry was looked for, except any that an order of spins or orbitals brings, so the crystal may be unstable against one.", "The hull is built from a list of measured and predicted phases of these elements, in the same method. Most of those were relaxed by a learned potential and then loosely by DFT, which in a few left the potential's cell as it was.", "In our tests the cohesive energies of 22 transition metals missed by 0.4 eV per atom on average, and a compound carries its elements' errors in proportion.", "The states at the Fermi level are averaged over about 0.1 eV.", "A label such as La1 counts that element's sites, in the structure's order.", "The formation energy is relative to double hcp La, fcc Rh and black P (measured enthalpies usually start from red P or else from white P, which lies higher).", "Our list of phases has no other structure of this formula, so none was compared."], "structure": {"cell": {"a": 4.32, "b": 4.09, "c": 11.089}, "sites": [["La", "2a", 0, 0, 0], ["La", "2b", 0.5, 0, 0.2718], ["Rh", "2a", 0, 0, 0.7271], ["P", "2b", 0.5, 0, 0.5565]], "relaxed_in": "r²SCAN", "before_relaxation": {"source": "a calculated one from the Alexandria database", "space_group": "Amm2", "cell": {"a": 4.301, "b": 4.113, "c": 11.031}, "sites": [["La", "2a", 0, 0, 0], ["La", "2b", 0.5, 0, 0.2717], ["Rh", "2a", 0, 0, 0.7202], ["P", "2b", 0.5, 0, 0.5571]]}}, "values": {"formation_energy_eV_per_atom": -1.194, "energy_above_hull_meV_per_atom": 124, "cohesive_energy_eV_per_atom": 5.37, "band_gap_eV": 0.0, "states_at_fermi_level_per_eV_per_atom": 0.18, "unenhanced_sommerfeld_coefficient_mJ_per_K2_per_mol_of_atoms": 0.42, "density_g_per_cm3": 6.98, "volume_Å3_per_atom": 24.49, "magnetic_order": "none", "dimensions_of_bonding": 3, "is_polar": true, "nearest_neighbours_Å": {"Rh–P": 2.87, "La–Rh": 3.02}, "neighbours": {"La1": "3 Rh (1 at 3.03 and 2 at 3.24 Å), 4 P at 3.04 Å and 6 La (2 at 3.71 and 4 at 3.91 Å)", "La2": "4 Rh at 3.02 Å, 3 P (2 at 3.14 and 1 at 3.16 Å) and 6 La (2 at 3.71 and 4 at 3.91 Å)", "Rh": "2 P at 2.87 Å and 7 La (4 at 3.02, 1 at 3.03 and 2 at 3.24 Å)", "P": "2 Rh at 2.87 Å and 7 La (4 at 3.04, 2 at 3.14 and 1 at 3.16 Å)"}, "lowest_mixture_of_other_formulas": [{"formula": "LaP", "space_group": "Fm-3m", "share_of_atoms": 0.5, "formation_energy_eV_per_atom": -1.823, "structure_is_from": "the Materials Project"}, {"formula": "LaRh", "space_group": "P6_3/mmc", "share_of_atoms": 0.5, "formation_energy_eV_per_atom": -0.812, "structure_is_from": "Alexandria"}], "energy_above_that_mixture_meV_per_atom": 124}, "notes_on_the_results": {"notes": ["Through its 4 P, La1 shares edges with 6 La, and corners with 12 La (La–P–La 78 to 156°). Through its 3 P, La2 shares edges with 2 La, and corners with 14 La (La–P–La 78 to 139°). That count leaves out Rh.", "No lower state came from starting with parallel spins.", "It has no gap, as the valence and conduction bands overlap, by at least 0.52 eV."]}, "run_times": {"relaxation_and_ground_state": ["The learned potential PET-MAD, first guess at the structure, which DFT may not use (4 atoms): 17 s on 4 vCPUs (AMD EPYC).", "r²SCAN single point, 4 runs (4 atoms): from 4 s (320 k-points, light settings) to 15 s (320 k-points, spin-polarised, light settings) on 4 vCPUs (AMD EPYC), summing to 38 s.", "r²SCAN relaxation (4 atoms, 420 k-points, 7 steps): 27 s on 4 vCPUs (AMD EPYC).", "r²SCAN relaxation (4 atoms, 2,112 k-points, 6 steps): 39 s on 16 vCPUs (Intel Xeon).", "r²SCAN single point with band energies, 2 runs (4 atoms, 480 k-points): 7 s (bands at 22 k-points) and 25 s (bands at 358 k-points) on 4 vCPUs (AMD EPYC).", "r²SCAN single point with band energies (4 atoms, 480 k-points, bands at 1,283 k-points): 14 s on 16 vCPUs (AMD EPYC).", "Together these used 22 vCPU-minutes."]}}